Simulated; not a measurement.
{"step": "Al(CH3)* + H* → Al* + CH4*", "face": "Co(0001)", "about": "Part of a network of reactions for the thermal atomic layer deposition of Co on itself. The slab was cut from the crystal at rev-vdW-DF2's lattice (a = 2.478, c = 4.003 Å), and is 6.0 Å thick, with its lowest 50% of atoms held. It's a magnet in rev-vdW-DF2, with up to 1.7 μB on an atom, and the learned potentials that proposed its structures take no spin. In rev-vdW-DF2's tests of this slab with Cl, CO and an adatom, a finer k-mesh than the energies' moved an energy of adsorption by up to 0.02 eV (1.2%), a wider cell (where the site was the same) by 0.01 eV (0.7%), and more held layers by 0.02 eV (0.9%), where the percentages are of those energies' mean size. r²SCAN+rVV10 makes the clean slab a stronger magnet than rev-vdW-DF2 does (1.80 μB an atom against 1.67), and can stand apart on it: counted from CH₄ and H₂, it puts a C atom 0.67 eV higher, against at most 0.13 on the pure metals without spin.", "method": "Plane-wave PAW DFT in our DFT code. rev-vdW-DF2 made the structures and vibrations, from starts that learned potentials proposed, and r²SCAN+rVV10, optB88-vdW and RPBE are single points on those structures. optB88-vdW is close kin to rev-vdW-DF2, so their agreement shows little, and RPBE has no dispersion, so it binds large fragments too weakly. A star marks what is adsorbed. Each fragment is alone in its cell on a clean face, where a film that grows is crowded and rough. Energies are electronic, with no zero-point energy unless they say so. The slab is Co64, with its lowest 32 atoms held, in a cell of 0.85 nm² by 22.5 Å, with a dipole correction. Its k-mesh is 2×2 shifted for structures and 3×3 shifted for energies, which are extrapolated from a Gaussian smearing of 0.2 eV. Each energy had a search for lower electronic states. rev-vdW-DF2's also tested for a magnet, and the other methods have spin only where it found one. Wavenumbers are with the slab held still, so by the reduced mass the stretch of a bond to one of its atoms is too low, by up to about half where that atom is much the lighter. Reactants and products are each at their lowest found, and apart, from runs that aren't among those timed here. Atoms count as bonded within 1.22 times the sum of their covalent radii plus 0.1 Å, and hollows of different stacking aren't told apart.", "search": "The learned potential PET-MAD began 18 scans and 40 guesses with the bonds half made, and refined the lowest, which it also tried at 24 other places. Another learned potential climbed from 32 copies of the lowest tops. DFT tried 3 of the lowest paths, and a lower one may exist. Moves between sites and conformers are taken to be faster than the step. One calculator jumped between all these structures, which is the likely cause of any warning on its trajectory's energy.", "known_errors": ["Against 15 barriers of small molecules on Ru, Rh, Ir and NiAl, derived from measurements (three are those of functionals that match molecular beams, one of them RPBE), the mean absolute error was 0.41 eV (46% of the mean size) in rev-vdW-DF2, 0.50 (55%) in r²SCAN+rVV10, 0.35 (39%) in optB88-vdW and 0.16 (18%) in RPBE. On average rev-vdW-DF2 put the 7 from the gas 0.56 eV (77%) too low, the 5 splittings on the surface 0.29 eV (31%) too low and the 3 recombinations 0.28 eV (22%) too high. In rev-vdW-DF2, 29 differences between them of over 0.2 eV (0.87 on average) were 58% off, and 86% had the right sign. So rev-vdW-DF2 missed our pass mark (0.2 eV and 25%, with differences under 50% off and 85% right in sign). RPBE met it. Trends between faces are barely tested. No measured case had a halogen, a precursor or a large ligand, or was on Mo or a silicide.", "In all 26 whole reactions that were checked against tabulated enthalpies (of metal halides, carbonyls and RuO₄), all four methods put the way from the gaseous precursor to the film too far uphill, by a mean 1.6 to 1.9 eV a molecule (47% to 57% of the mean size). Their spread doesn't show this error, and how it's shared among the steps is unknown.", "A random 162 steps were searched again on PET-MAD alone, about three times as hard and from another seed. In rev-vdW-DF2 its top was over 0.1 eV lower (about 14% of a typical barrier) in 24, and that much higher in 11. Only 10 of the lower ones were converged saddles that lead to the products, and those were at most 0.5 eV lower.", "As a test of the program alone, VASP made r²SCAN+rVV10 single points on the same structures for 1099 steps of smaller fragments without spin. Its barriers differed from our DFT code's by a mean 0.004 eV (0.6% of their mean size), and by at most 0.03."], "outcome": "The top is a saddle that was converged on DFT's forces, with a negative curvature along its mode. DFT relaxations from its two sides gave the structures before and after it. Those could stop at 0.05 eV/Å, so either may be a shelf and no true minimum.", "top_above_the_reactants_eV": {"rev-vdW-DF2": 1.94, "r²SCAN+rVV10": 2.22, "optB88-vdW": 1.97, "RPBE": 2.06, "range": "0.28 eV, 14% of their mean size (0.28 eV without RPBE)"}, "reaction_energy_eV": {"rev-vdW-DF2": 0.74, "r²SCAN+rVV10": 1.08, "optB88-vdW": 0.68, "RPBE": 0.74, "range": "0.40 eV, 49% of their mean size (0.40 eV without RPBE)", "signs": "agree"}, "rates": {"about": "By transition-state theory, at kT/h over the highest in free energy of the top and the two sides, with no tunnelling, diffusion or count of equivalent paths. Where two fragments meet, a constant is per site, and is to be multiplied by both coverages. The adsorbate's atoms vibrate harmonically on a rigid slab, with imaginary modes and those under 50 cm⁻¹ raised to that, which understates the entropy of what is loosely bound.", "°C": [200, 300, 400], "forward": {"rev-vdW-DF2_zero_point_change_to_the_top_eV": -0.05, "rev-vdW-DF2_prefactor_over_the_top_at_300_°C_per_s": "2.3e+12", "log10_rate_constant_per_s": {"rev-vdW-DF2": [-7.8, -4.3, -1.7], "r²SCAN+rVV10": [-10.8, -6.7, -3.9], "optB88-vdW": [-8.2, -4.6, -2.0], "RPBE": [-9.1, -5.3, -2.7], "range": [3.0, 2.4, 2.2], "range_without_RPBE": [3.0, 2.4, 2.2]}}, "backward": {"rev-vdW-DF2_zero_point_change_to_the_top_eV": -0.14, "rev-vdW-DF2_prefactor_over_the_top_at_300_°C_per_s": "2.8e+10", "log10_rate_constant_per_s": {"rev-vdW-DF2": [-0.8, 1.1, 2.5], "r²SCAN+rVV10": [-0.1, 1.7, 3.0], "optB88-vdW": [-1.8, 0.3, 1.8], "RPBE": [-2.1, 0.1, 1.6], "range": [2.0, 1.6, 1.4], "range_without_RPBE": [1.7, 1.4, 1.2]}}}, "in_rev-vdW-DF2": {"apart": {"Al(CH3)*": "Al to 3 Co", "H*": "H to 3 Co", "Al*": "Al to 3 Co", "CH4*": "no bond to the slab"}, "along_the_path": {"before": {"eV_against_the_top_on_the_structures_mesh": -1.93, "parting_Al1–C2_Å": 1.95, "forming_C2–H6_Å": 4.06, "bonded": "Al to 3 Co; H to 3 Co"}, "top": {"eV_against_the_top_on_the_structures_mesh": 0.0, "parting_Al1–C2_Å": 2.15, "forming_C2–H6_Å": 1.49, "bonded": "Al to 3 Co"}, "after": {"eV_against_the_top_on_the_structures_mesh": -1.18, "parting_Al1–C2_Å": 4.69, "forming_C2–H6_Å": 1.1, "bonded": "Al to 3 Co"}}, "at_the_top": {"bonds_to_the_slab_Å": {"Al1–Co(s)": [2.35, 2.36, 2.39]}, "own_bonds_Å": {"Al1–C2": 2.15, "C2–H3": 1.1, "C2–H4": 1.1, "C2–H5": 1.1, "Al1–H6": 1.79}, "bader_charge_e": 0.98, "bader_charges_e": {"Al1": 1.42, "C2": -0.51, "H3": 0.07, "H4": 0.04, "H5": 0.04, "H6": -0.07}, "work_function_eV": {"clean": 5.21, "with_it": 4.21}, "d_band_centre_of_the_bonded_atoms_when_clean_eV": -1.39, "moment_of_the_cell_μB": {"clean": 106.89, "with_it": 105.57}, "largest_move_of_a_slab_atom_Å": 0.07, "wavenumbers_cm-1": "1324i 73 104 111 134 185 262 381 458 761 829 1108 1295 1395 1467 2910 2996 3014", "structure_Å": "Al1 0.00 0.00 1.85; C2 -1.40 -0.68 3.34; H3 -2.38 -1.17 3.34; H4 -0.71 -1.33 3.89; H5 -1.53 0.30 3.82; H6 -1.59 -0.83 1.87; Co(s) 1.26 -0.76 0.00; Co(s) -0.02 1.46 0.00; Co(s) -1.32 -0.77 0.01"}}, "run_times": ["a search for a fragment's poses with the learned potential PET-MAD (69 atoms): 172 s on 16 vCPUs (AMD EPYC).", "a search for a step's saddles with the learned potential PET-MAD (70 atoms): 2,641 s on 16 vCPUs (Intel Xeon).", "rev-vdW-DF2 search for a saddle and its ends in our DFT code, with the learned potential PET-MAD choosing the steps, 2 runs (70 atoms): 1,451 to 2,675 s each on 16 vCPUs (AMD EPYC, Intel Xeon).", "rev-vdW-DF2 relaxation of a slab in our DFT code (64 atoms): 82 s on 16 vCPUs (Intel Xeon).", "rev-vdW-DF2 single point on a slab in our DFT code, with a search for lower electronic states, 3 runs (64 to 70 atoms): 138 to 333 s each on 16 vCPUs (Intel Xeon).", "r²SCAN+rVV10 single point on a slab in our DFT code, with a search for lower electronic states, 2 runs (64 to 70 atoms): 241 to 941 s each on 16 vCPUs (AMD EPYC, Intel Xeon).", "optB88-vdW single point on a slab in our DFT code, with a search for lower electronic states, 2 runs (64 to 70 atoms): 200 to 277 s each on 16 vCPUs (Intel Xeon).", "RPBE single point on a slab in our DFT code, with a search for lower electronic states, 2 runs (64 to 70 atoms): 124 to 237 s each on 16 vCPUs (AMD EPYC).", "searches for saddles and their ends with a learned potential, and not DFT (70 atoms): 22 s on one shared H100.", "rev-vdW-DF2 force constants of an adsorbate by finite differences in our DFT code (70 atoms): 1,736 s on 16 vCPUs (Intel Xeon)."]}